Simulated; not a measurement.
{"formula": "CrSiF6·4H2O", "space_group": "P2_1/c", "property": "lattice thermal conductivity", "of": {"temperature_K": 600}, "method": {"name": "the phonons' Boltzmann equation with three-phonon, four-phonon and isotope scattering but none by spins, and wave-like tunnelling between branches, on forces from r²SCAN+U+rVV10", "program": "The DFT code, phono3py 4.13 and FourPhonon 1.3, with our own scripts for the force constants", "known_error": "In our tests near 300 K, some in PBEsol, crystals that were too anharmonic for this method or had imaginary modes came out at 0.3 to 4 times the measured value."}, "notes": ["The crystal is taken as perfectly ordered, and any mixing of its elements on one kind of site, as in a solid solution, would usually lower the conductivity, and greatly if their masses differ widely.", "The forces are those of the ferromagnetic state that was calculated, at 0 K. Heat that the spins carry is left out, and so is their scattering of phonons. That scattering would lower the lattice's part, above all where the spins are disordered. In our test at 300 K, MnF₂, MnO and MnTe, and NiO and Fe₂O₃ with a U, came out at 0.7 to 1.4 times their measured conductivities, but Cr₂O₃ at 3.4 times.", "An element's sites are numbered in the order in which the structure lists them.", "Wavevectors q are in the reciprocal axes of the conventional cell.", "The remaining notes are on the crystal's structure and ground state.", "In our tests on five chlorides and bromides, the gap in r²SCAN with a U was up to 1.5 eV too narrow. We have tested no fluoride, whose gap may be several eV too narrow.", "r²SCAN+U+rVV10 can choose the wrong magnetic order, or give one to a crystal that really has none."], "caution": "Some of these results are doubtful; see the notes after them.", "values": {"conductivity_W_per_m_K": null}, "structure": {"cell": {"a": 5.179, "b": 9.613, "c": 7.346, "beta": 105.05}, "sites": [["Cr", "2a", 0, 0, 0], ["H", "4e", 0.2173, 0.15, 0.778], ["H", "4e", 0.2132, 0.241, 0.9524], ["H", "4e", 0.25, 0.7275, 0.4436], ["H", "4e", 0.2542, 0.6273, 0.2773], ["Si", "2d", 0.5, 0, 0.5], ["O", "4e", 0.1156, 0.168, 0.8706], ["O", "4e", 0.2561, 0.6295, 0.4105], ["F", "4e", 0.2509, 0.6038, 0.0361], ["F", "4e", 0.301, 0.056, 0.2958], ["F", "4e", 0.3916, 0.1343, 0.6138]], "relaxed_in": "r²SCAN+U+rVV10 (U = 1 eV on Cr)", "starting_structure": "a calculated one from the Materials Project"}, "ground_state": {"method": "r²SCAN+U+rVV10", "program": "dft", "energy_above_hull_meV_per_atom": 9, "magnetic_order": "ferromagnetic", "kind_of_order_is_decided_in_this_method": false}, "notes_on_the_results": {"notes": ["The conductivity isn't settled, since at 600 K the calculated widths of its phonons are on average 59.8% of their frequencies, counting none as over 100%, and we trust this perturbation theory only up to 8%. Without four-phonon scattering, whose calculated rates are unsure once they are so high, the mean width would be 8.3%. The fitted force constants give no imaginary phonon.", "Much of the heat would pass by tunnelling between modes, which this method overestimates in a crystal of weakly bound layers, chains or molecules. The solution itself came to 2.52 W/(m K), as a mean over directions. That and the figures below may be far off, and count as no values. In our tests, crystals that were too anharmonic mostly came out at 0.4 to 0.9 times their measured conductivities, but CuI at 4 times. The force constants were fitted to the forces in 70 randomly displaced supercells, with Born charges found by perturbation theory with PBEsol+U, on the crystal as relaxed in that, with a U of 2.8 eV on Cr.", "By direction, the solution came to 1.74 W/(m K) along a, 2.66 along b and 3.45 along c, and its principal values are 1.42, 2.66 and 3.49. The lowest lies 8° from the normal to b and c. The lowest isn't settled, since much of it is tunnelling between modes, which this method overestimates across weakly bound layers or chains. The middle principal value, 2.66, may be too high, since 94% of it is tunnelling between modes, which this method overestimates across weakly bound chains or molecules.", "The heat capacity is 3.51 MJ/(m³ K). In displacements as large as classical thermal motion's, the cubic forces are 24% of the harmonic ones. The strongest bonds set that figure, which says little of a loosely held atom. Over all the modes, most of which carry little heat, the phonons' widths are on average 59.8% of their frequencies, and would be 8.3% without four-phonon scattering. Four-phonon collisions make 57% of the scattering of those that carry the heat.", "Half of the heat is carried by phonons below 40 cm⁻¹, and nine tenths below 120, in a spectrum that reaches 3645 and whose widest gap runs from 1680 to 3504. Half is carried by free paths of over 2.5 nm, in modes that hold 0.42% of the heat capacity. Half is carried by phonons that are faster than 2.4 km/s, and half by those that live longer than 0.97 ps. These medians follow whichever modes still carry the heat, so more scattering can raise them.", "By frequency, in steps of 20 cm⁻¹ from zero, the shares of the heat are 5, 43, 21, 11, 6, 5, 2, 2 and 1%, with 4% above 180. By branch, counted from the lowest at each wavevector, the first 6 carry 28, 28, 14, 4, 4 and 1%, and the other 114 together 21%.", "These are the 8 modes with the largest shares of the heat on this mesh of 105 wavevectors, each with its number of equivalent wavevectors, its frequency, speed and lifetime, and their joint share: branch 3 at q = (1/7, 0, 0), ×2, 33 cm⁻¹, 3.4 km/s, 2.5 ps, 5.5%; branch 2 at q = (1/7, 0, 0), ×2, 27 cm⁻¹, 3.7 km/s, 2.0 ps, 5.1%; branch 3 at q = (0, 0, 1/5), ×2, 41 cm⁻¹, 4.8 km/s, 1.1 ps, 4.8%; branch 2 at q = (1/7, 1/3, 0), ×4, 38 cm⁻¹, 3.0 km/s, 1.3 ps, 4.7%; branch 2 at q = (0, 0, 1/5), ×2, 26 cm⁻¹, 3.0 km/s, 2.4 ps, 4.1%; branch 2 at q = (0, 1/3, 1/5), ×4, 44 cm⁻¹, 3.4 km/s, 0.79 ps, 3.5%; branch 2 at q = (0, 1/3, 0), ×2, 29 cm⁻¹, 2.4 km/s, 2.2 ps, 3.3%; branch 1 at q = (0, 0, 1/5), ×2, 19 cm⁻¹, 1.9 km/s, 4.3 ps, 3.0%. The modes nearest Γ also stand for the longer waves that the mesh misses, so their shares, and those of the lowest frequencies, depend on the mesh. The four-phonon rates are sampled at random, so the lifetime and share of a mode that is scattered mostly that way can be far off.", "It would be 15% higher without four-phonon scattering, the same with one isotope of each element, and the same by relaxation times. Tunnelling between modes gives 92% of it, or 2.3 W/(m K), which is left out of the shares of the heat above. In grains of 100 nm, whose walls scatter every phonon, it is 2.52 W/(m K), or 100% as much. That includes 2.3 W/(m K) of tunnelling, which was calculated again with the walls' scattering added to the modes' widths. Of the heat in those grains, tunnelling aside, half is carried below 40 cm⁻¹ and nine tenths below 124, and the lowest three branches carry 69%. Tunnelling isn't calculated again for the mean values without four-phonon scattering and with one isotope of each element, but is held at 2.3 W/(m K).", "By the fitted force constants, the lowest optical mode at Γ is 60 cm⁻¹, moving the atoms mostly along b, with 41% of its kinetic energy on F (14% on F1 and 14% on F3), 22% on O (11% on O2 and 11% on O1), 22% on Cr and 11% on Si; and the lowest mode of the waves that double the cell, at q = (0, 1/2, 0), is 37 cm⁻¹, with 44% of its kinetic energy on F (15% on F1 and 15% on F3), 25% on O (13% on O2 and 12% on O1), 18% on Cr and 10% on Si. Under 40 cm⁻¹ the fit can be off by tens of cm⁻¹, and can hide a weak instability. A mode can be low because its atoms are heavy, so these shares needn't show which atom is held most loosely.", "At 600 K its phonons are strongly damped. Heat then also shifts their frequencies, which is left out, and can change the value by a third or more. The widths and the four-phonon share may be too high, and the conductivity too low, since the crystal has stiff bonds, with phonons up to 3645 cm⁻¹, and where such bonds swing, as in a molecular ion, this method can overstate four-phonon scattering. Hydrogen's zero-point motion is large, and its effect on the force constants is left out. In our test, r²SCAN gave LiH 1.5 times its measured conductivity, and NaH 3 times a pressed pellet's.", "A separate calculation of its harmonic spectrum, by frozen waves, found no imaginary mode at its own wavevectors.", "The remaining notes are on the crystal's structure and ground state.", "The magnetic order is undecided, since the lowest states are too close to rank with confidence."]}, "run_times": {"this_property": ["Drawing of randomly displaced supercells: 6 s on 4 vCPUs (Intel Xeon).", "r²SCAN+U+rVV10 single point, 74 runs (spin-polarised): from 12 s (120 atoms, 3 k-points) to 2.5 min (200 atoms, 6 k-points) on 16 vCPUs, summing to 41 min.", "PBEsol+U single point, 2 runs (40 atoms, 24 k-points, spin-polarised): 22 to 29 s each on 4 vCPUs (Intel Xeon).", "PBEsol+U search for the lowest filling of the orbitals (40 atoms, 8 k-points, spin-polarised, light settings): 25 s on 4 vCPUs (Intel Xeon).", "PBEsol+U relaxation, 3 runs (40 atoms, spin-polarised): from 7 s (24 k-points, 2 steps) to 24 s (24 k-points, 10 steps) on 16 vCPUs (AMD EPYC), summing to 53 s.", "PBEsol+U single point with band energies, 2 runs (40 atoms, 120 k-points, spin-polarised): 16 s (bands at 26 k-points) and 35 s (bands at 77 k-points) on 16 vCPUs (AMD EPYC).", "PBEsol+U DFPT permittivity and Born charges with their ground state (40 atoms, 24 k-points, further k-points of its own for the field's response, spin-polarised): 67 s on 16 vCPUs (Intel Xeon).", "phono3py and FourPhonon, phonon Boltzmann transport with three-phonon scattering and randomly sampled four-phonon processes, after a fit of force constants to given forces (40 atoms, 105 three-phonon q-points): 16 min on 16 vCPUs (Intel Xeon).", "Together these used 16 vCPU-hours."]}}